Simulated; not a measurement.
{"formula": "SrMoO3", "space_group": "P-1", "property": "orbital make-up of the electronic states", "method": {"name": "r²SCAN+U (U = 2.7 eV on Mo), with Löwdin's projections of the states", "program": "our DFT code", "known_error": "In our tests on eleven compounds of Cr to Ni, VASP's U, which acts on other orbitals than our DFT code's, gave the d states 1 to 9 points more of the valence edge, in one made the lowest empty state another band's, and moved the d states' centre up by up to 0.4 eV and the anion's p down by up to 0.6 in the five where those were compared, while another choice of orbitals often changes a share by 10 to 60% of itself."}, "notes": ["Our DFT code projects the states on free atoms' orbitals, made orthogonal by Löwdin's method, and our own script averages over energy, so counts and shares are approximate.", "A shell's centre is the mean energy of the middle 80% of its filled states, over all its element's atoms, and its marks are the means around their 10% and 90% points. Its count includes its share of the bonds, so a formally empty shell has one too.", "What a shell has below the lowest energy that is counted, as in the 2s bands of N, O and F, is left out, so its count can be short.", "Energies are from the valence-band top, and states are counted down to −12 eV. A shell may have gaps between its marks, so its centre is a mean and needn't be a level. Weight in a distant band can pull a mark far out, and the centre too.", "The U lowers the filled states of the shell that it acts on and raises the empty ones, so these figures depend on its size.", "The shares of the highest filled and the lowest empty state are means over any states that are degenerate with them. Those within 0.3 eV can differ, since a flatter band nearby can outweigh that state.", "The rest of the states lies in shells that aren't named, such as most elements' outer s, or in no orbital, as between the atoms. Most metals' empty p shells aren't projected on, so their neighbours' counts and shares take in part of that weight.", "The empty d shell of Sr is projected on for the shares, and not for the counts.", "The d shell of Sr is wide enough to take in part of the neighbours' states, so its weight in the filled states can be too high.", "The remaining notes are on the crystal's structure and ground state.", "The gap in r²SCAN+U may be too narrow, but a U on Mo or W can also open a gap in a crystal that is really a metal.", "r²SCAN+U can choose the wrong magnetic order, or give one to a crystal that really has none.", "With a U, an order of the d orbitals can distort a crystal far more than it really does."], "caution": "The crystal's structure or ground state is in some doubt; see the notes after the results.", "values": {"filled_shells": {"Mo 4d": {"electrons_per_atom": 3.8, "centre_eV": -4.31, "lower_mark_eV": -6.7, "upper_mark_eV": -0.5}, "O 2p": {"electrons_per_atom": 5.1, "centre_eV": -4.23, "lower_mark_eV": -6.4, "upper_mark_eV": -2.3}}, "shares_within_0.3_eV_of_the_valence_band_top_percent": {"Mo 4d": 50, "O 2p": 46, "Sr 4d": 2, "the rest": 2}, "shares_within_0.3_eV_of_the_conduction_band_bottom_percent": {"Mo 4d": 70, "O 2p": 24, "Sr 4d": 3, "the rest": 3}, "shares_of_the_highest_filled_state_percent": {"O 2p": 51, "Mo 4d": 46, "the rest": 2}, "shares_of_the_lowest_empty_state_percent": {"Mo 4d": 71, "O 2p": 25, "Sr 4d": 2, "the rest": 3}}, "structure": {"cell": {"a": 5.613, "b": 5.619, "c": 5.651, "alpha": 119.44, "beta": 91.23, "gamma": 118.53}, "sites": [["Sr", "2i", 0.2481, 0.4991, 0.7471], ["Mo", "1a", 0, 0, 0], ["Mo", "1f", 0.5, 0, 0.5], ["O", "2i", 0.2064, 0.9775, 0.271], ["O", "2i", 0.2263, 0.4911, 0.2843], ["O", "2i", 0.3131, 0.0542, 0.8034]], "relaxed_in": "r²SCAN+U (U = 2.7 eV on Mo)", "starting_structure": "a calculated one from the Alexandria database"}, "ground_state": {"method": "r²SCAN+U", "program": "our DFT code", "energy_above_hull_meV_per_atom": 0, "magnetic_order": "antiferromagnetic"}, "notes_on_the_results": {"notes": ["The remaining notes are on the crystal's structure and ground state.", "The crystal's relaxation began in space group C2/m with 10 atoms in the primitive cell, and didn't keep that symmetry.", "The electrons with a U may settle in several states, and this is the lowest that a search found in this cell."]}, "run_times": {"this_property": ["Our DFT code, r²SCAN+U single point with density of states, 2 runs (20 atoms, 100 k-points, 700-point k-mesh for the density of states, spin-polarised): 2.5 to 2.6 min each on 16 vCPUs (AMD EPYC).", "Of these, the runs added for the analysis of the shells (methods run: r²SCAN+U) used 42 vCPU-minutes.", "Of these, the runs added for the analysis of the band edges (methods run: r²SCAN+U) used 41 vCPU-minutes.", "A calculation may also rest on runs that weren't added for it."]}}